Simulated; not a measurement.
{"formula": "NaCuPO4", "space_group": "P2_12_12_1", "property": "piezoelectric response", "method": {"name": "r²SCAN, from the Berry phases and stresses of strained cells, the Born charges and the vibrations at Γ, at 0 K, with those charges from Berry phases, and with the electronic permittivity in HSE06, in its magnetic order", "program": "dft", "known_error": "In our tests of r²SCAN on three crystals like wurtzite, d₃₃ was 2 to 20% from the measured one, and a soft crystal's coefficients, or those whose electrons' and atoms' parts largely cancel, can be much further off; none of those tests was on a magnet."}, "notes": ["Perturbation theory here doesn't take r²SCAN with spin, so the electronic permittivity, on which k² and g rest in part, is HSE06's. In our tests HSE06's electronic permittivity was 5% below the measured one in MnO, and 7 to 25% below PBEsol+U's in four oxides.", "The coefficients are the independent ones of one domain, in Voigt's notation, with x along a and y in the plane of a and b. e is for a held strain, and d for a free crystal. Both change sign in the inverted crystal.", "The remaining notes are on the crystal's structure and ground state.", "A real form can lie above another if it is made at high pressure or temperature. DFT can also misrank two forms, as r²SCAN puts rutile above anatase, and hcp Co above bcc.", "r²SCAN can choose the wrong magnetic order, or give one to a crystal that really has none."], "caution": "The crystal's structure or ground state is in some doubt; see the notes after the results.", "values": {"largest_longitudinal_e_C_per_m2": 0.06, "largest_longitudinal_d_pC_per_N": 0.9, "largest_shear_d_pC_per_N": 3.8, "size_of_hydrostatic_d_pC_per_N": 0.0, "largest_longitudinal_g_mV_m_per_N": 14.6, "largest_thickness_coupling_k2_percent": 0.0, "largest_shear_thickness_coupling_k2_percent": 0.4, "largest_clamped_film_e31f_C_per_m2": 0.14, "largest_harvesting_figure_GPa": 0.28, "e_C_per_m2": {"e14": -0.14, "e25": 0.04, "e36": -0.07}, "d_pC_per_N": {"d14": -3.8, "d25": 1.0, "d36": -1.7}, "elastic_constants_GPa": {"C11": 131, "C12": 27.2, "C13": 41.3, "C22": 51.9, "C23": 24.0, "C33": 146, "C44": 36.1, "C55": 41.5, "C66": 40.3}}, "structure": {"cell": {"a": 4.777, "b": 7.174, "c": 9.702}, "sites": [["Na", "4a", 0.0177, 0.2302, 0.1869], ["Cu", "4a", -0.0048, 0.0646, 0.5451], ["P", "4a", 0.0694, 0.9762, 0.8675], ["O", "4a", 0.1684, 0.037, 0.7234], ["O", "4a", 0.202, 0.7809, 0.8949], ["O", "4a", 0.2131, 0.1077, 0.9728], ["O", "4a", 0.2496, 0.5215, 0.1212]], "relaxed_in": "r²SCAN", "starting_structure": "a calculated one from the Materials Project"}, "ground_state": {"method": "r²SCAN", "program": "dft", "energy_above_hull_meV_per_atom": 6, "magnetic_order": "antiferromagnetic"}, "notes_on_the_results": {"notes": ["The longitudinal e is largest in size along (x, y, z) = (0.58, 0.58, 0.58), at −0.06 C/m². Of that, +0.06 comes from the electrons with the atoms held, and −0.12 from the atoms' shifts, to which the vibration at 265 cm⁻¹ (39% O, 31% Na, 18% P and 11% Cu, by kinetic energy) gives −0.08.", "A plate's most nearly longitudinal thickness vibration has a coupling k² of under 0.1%, however the plate is cut. A shear thickness vibration's k² is up to 0.4%, with the normal along (x, y, z) = (0.69, 0.00, 0.73). Its motion is along (x, y, z) = (0.00, 1.00, 0.00), with an e of 0.10 C/m² in size and a stiffness at zero field of 38.1 GPa. The static permittivity along that normal is 7.0.", "In a film that its substrate holds in the plane, the transverse coefficient e₃₁,f, which is the charge on its faces for a stretch in the plane, is up to 0.14 C/m² in size, with the film's normal along a. With that normal, e₃₁,f is −0.14 C/m² for a stretch along (x, y, z) = (0.00, 0.71, 0.71), against +0.14 for one across that. Of the −0.14, +0.01 comes from the electrons with the atoms held, and −0.15 from the atoms' shifts, to which the vibration at 265 cm⁻¹ (39% O, 31% Na, 18% P and 11% Cu, by kinetic energy) gives −0.22. The harvesting figure e₃₁,f²/ε is up to 0.28 GPa, with the normal along a, where the film's relative permittivity is 7.4.", "In size, the largest longitudinal d is 0.9 pC/N, along (x, y, z) = (0.58, 0.58, 0.58). The largest voltage coefficient g of a plate with electrodes on its faces, which is d over the free crystal's permittivity, both along its normal, is 14.6 mV m/N, along (x, y, z) = (0.55, 0.60, 0.58). The largest shear coefficient of any cut is 3.8 pC/N in size, with the field along a, and the shear in the plane normal to the field. The crystal isn't polar, so an equal pressure on all sides gives no polarisation.", "For comparison, the crystal was relaxed again and calculated wholly in PBEsol, with a U of 7 eV on Cu. Its volume there is 1.8% larger. Its gap on the k-mesh is then 1.97 eV. That gives a largest longitudinal e of 0.10 C/m² and d of 1.5 pC/N. That relaxation, and any run in PBEsol with phonons or Berry phases, count in this record's times, but not in its values.", "The remaining notes are on the crystal's structure and ground state.", "The crystal lies 6 meV per atom above another structure of this formula, a measured one (COD 2001497) in space group P2_1/c.", "Without a U, the gap in r²SCAN of a compound with moments on an open d shell can be several times too narrow."]}, "run_times": {"this_property": ["r²SCAN finite-difference Γ-point phonons with their ground state (28 atoms, 48 k-points, spin-polarised): 31 min on 16 vCPUs (Intel Xeon).", "r²SCAN single point with Berry-phase polarisation, 50 runs (28 atoms, spin-polarised): from 10 s (72 k-points) to 2.1 min (140 k-points) on 16 vCPUs, summing to 39 min.", "HSE06 single point (28 atoms, 12 k-points, spin-polarised): 96 s on 16 vCPUs (Intel Xeon).", "HSE06 DFPT permittivity and Born charges with their ground state (28 atoms, 12 k-points, further k-points of its own for the field's response, spin-polarised): 11 min on 32 vCPUs (Intel Xeon).", "PBEsol+U single point, 2 runs (28 atoms, 36 k-points, spin-polarised): 32 to 38 s each on 4 vCPUs (Intel Xeon).", "PBEsol+U single point (28 atoms, 108 k-points, spin-polarised): 37 s on 16 vCPUs (Intel Xeon).", "PBEsol+U search for the lowest filling of the orbitals (28 atoms, 12 k-points, spin-polarised, light settings): 45 s on 4 vCPUs (Intel Xeon).", "PBEsol+U relaxation (28 atoms, 36 k-points, spin-polarised, 7 steps): 45 s on 16 vCPUs (Intel Xeon).", "PBEsol+U single point with band energies, 2 runs (28 atoms, 108 k-points, spin-polarised): 24 s (bands at 19 k-points) and 77 s (bands at 75 k-points) on 16 vCPUs.", "PBEsol+U DFPT Γ-point phonons, permittivity and Born charges with their ground state (28 atoms, 54 k-points, further k-points of its own for the field's response, spin-polarised): 11 min on 16 vCPUs (Intel Xeon).", "PBEsol+U single point with Berry-phase polarisation, 7 runs (28 atoms, 140 k-points, spin-polarised): 34 s to 2.0 min each on 16 vCPUs, summing to 8.6 min.", "Together these used 31 vCPU-hours."]}}